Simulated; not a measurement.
{"formula": "Li2CaCdSb2", "space_group": "Pmc2_1", "property": "orbital make-up of the electronic states", "method": {"name": "r²SCAN, with Löwdin's projections of the states", "program": "our DFT code", "known_error": "In our tests on 61 crystals, our DFT code and VASP agreed within 0.05 eV on a centre and 1 point on a share nine times in ten, but another choice of orbitals often changes a share by 10 to 60% of itself, and typically moves a centre by 0.1 eV, or by 0.3 for an early metal's d and 0.7 for a metal's p."}, "notes": ["Our DFT code projects the states on free atoms' orbitals, made orthogonal by Löwdin's method, and our own script averages over energy, so counts and shares are approximate.", "A shell's centre is the mean energy of the middle 80% of its filled states, over all its element's atoms, and its marks are the means around their 10% and 90% points. Its count includes its share of the bonds, so a formally empty shell has one too.", "In our tests against measurement (in arXiv:1505.05245 and arXiv:2007.11150), r²SCAN put the d states of Zn and Cd 1.6 to 3.2 eV too high.", "Energies are from the valence-band top, and states are counted down to −17 eV. A shell may have gaps between its marks, so its centre is a mean and needn't be a level. Weight in a distant band can pull a mark far out, and the centre too.", "The shares of the highest filled and the lowest empty state are means over any states that are degenerate with them. Those within 0.3 eV can differ, since a flatter band nearby can outweigh that state.", "The empty d shell of Ca is projected on for the shares, and not for the counts.", "The d shell of Ca is wide enough to take in part of the neighbours' states, so its weight in the filled states can be too high.", "These states are calculated without spin–orbit coupling, which would split Sb 5p.", "The remaining notes are on the crystal's structure and ground state.", "With spin–orbit coupling a gap in r²SCAN is usually too narrow, so it needn't be nearer the real one than the gap without."], "caution": "Some of these results are doubtful; see the notes after them.", "structure": {"cell": {"a": 4.541, "b": 8.485, "c": 7.688}, "sites": [["Li", "2a", 0, 0.1781, 0], ["Li", "2b", 0.5, 0.0757, 0.3239], ["Ca", "2a", 0, 0.4308, 0.3947], ["Cd", "2b", 0.5, 0.3026, 0.7316], ["Sb", "2a", 0, 0.1276, 0.626], ["Sb", "2b", 0.5, 0.3648, 0.1099]], "relaxed_in": "r²SCAN", "starting_structure": "a calculated one, made by putting other elements into a structure from the Materials Project or the Crystallography Open Database and relaxing it with the learned potential PET-OMat"}, "values": {"filled_shells": {"Cd 4d": {"electrons_per_atom": 10.0, "centre_eV": -9.19, "lower_mark_eV": -9.8, "upper_mark_eV": -8.5}, "Sb 5s": {"electrons_per_atom": 1.7, "centre_eV": -9.07, "lower_mark_eV": -9.9, "upper_mark_eV": -6.3}, "Sb 5p": {"electrons_per_atom": 4.8, "centre_eV": -2.02, "lower_mark_eV": -4.0, "upper_mark_eV": -0.7}}, "shares_within_0.3_eV_of_the_valence_band_top_percent": {"Sb 5p": 87, "Ca 3d": 7, "Cd 4d": 2, "the rest": 4}, "shares_within_0.3_eV_of_the_conduction_band_bottom_percent": {"Sb 5p": 19, "Ca 3d": 19, "Sb 5s": 2, "the rest": 61}, "shares_of_the_highest_filled_state_percent": {"Sb 5p": 91, "Ca 3d": 5, "Cd 4d": 2, "the rest": 2}, "shares_of_the_lowest_empty_state_percent": {"Sb 5p": 21, "Ca 3d": 19, "Sb 5s": 1, "the rest": 59}}, "ground_state": {"method": "r²SCAN", "program": "our DFT code", "energy_above_hull_meV_per_atom": 23, "magnetic_order": "none"}, "notes_on_the_results": {"notes": ["The rest of the states lies in shells that aren't named, such as most elements' outer s, or in no orbital, as between the atoms. At the conduction-band bottom it is so large that the named shells are a poor description. Most metals' empty p shells aren't projected on, so their neighbours' counts and shares take in part of that weight.", "The remaining notes are on the crystal's structure and ground state.", "Without spin–orbit coupling, a narrow gap in r²SCAN of a compound of Sb, Te, Hg or Tl can be too wide as well as too narrow."]}, "run_times": {"this_property": ["Our DFT code, r²SCAN single point with density of states, 2 runs (12 atoms, 112 k-points, 672-point k-mesh for the density of states): 30 to 41 s each on 16 vCPUs (AMD EPYC).", "Of these, the runs added for the analysis of the shells (methods run: r²SCAN) used 8.0 vCPU-minutes.", "Of these, the runs added for the analysis of the band edges (methods run: r²SCAN) used 11 vCPU-minutes.", "A calculation may also rest on runs that weren't added for it."]}}